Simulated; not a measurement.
{"formula": "Rb2(O2)Br2", "space_group": "P-3m1", "property": "refractive index and optical absorption", "method": {"name": "r²SCAN+rVV10 by independent particles, moved to HSE06's gap, without excitons, local fields, phonons or spin–orbit coupling", "program": "dft", "known_error": "We have no test on magnets, and in our tests on 54 other crystals with direct gaps over 1.2 eV, it missed the refractive index measured below the gap by 3% on average."}, "notes": ["In a magnet one shift for all transitions is crude, and those within an ion's own shell, which colour many such crystals, are missing.", "The onsets share the error of HSE06's gap. We have no test on such magnets, and in our tests on 44 magnetic insulators of 3d metals HSE06 missed the measured gap by 0.7 eV on average.", "The remaining notes are on the crystal's structure and ground state.", "Where the moments lie on non-metals, the gap in r²SCAN+rVV10 can be far narrower than a hybrid functional's.", "r²SCAN+rVV10 can choose the wrong magnetic order, or give one to a crystal that really has none."], "caution": "The crystal's structure or ground state is in some doubt; see the notes after the results.", "values": {"refractive_index_at_long_wavelengths": 1.56, "electronic_permittivity": 2.43, "refractive_index_at_589_nm": 1.6, "refractive_index_at_589_nm_by_polarisation": {"across c": 1.59, "along c": 1.62}, "birefringence_at_long_wavelengths": 0.045, "birefringence_at_589_nm": 0.034, "abbe_number": 15, "onset_of_direct_absorption_at_1_per_μm_eV": 3.3, "onset_above_band_gap_eV": 0.12, "onset_of_direct_absorption_at_10_per_μm_eV": 3.37, "direct_absorption_at_589_nm_per_μm": 0, "efficiency_of_an_ideal_solar_cell_0.5_μm_thick_by_direct_absorption_percent": 2.2}, "structure": {"cell": {"a": 5.843, "c": 6.802}, "sites": [["Rb", "2d", "1/3", "2/3", 0.2494], ["Br", "2d", "1/3", "2/3", 0.7484], ["O", "2c", 0, 0, 0.089]], "relaxed_in": "r²SCAN+rVV10", "starting_structure": "a calculated one from the Alexandria database"}, "ground_state": {"method": "r²SCAN+rVV10", "program": "dft", "energy_above_hull_meV_per_atom": 44, "magnetic_order": "ferromagnetic", "kind_of_order_is_decided_in_this_method": false}, "notes_on_the_results": {"notes": ["Every transition is moved up by 1.13 eV, which makes the least direct gap 3.25 eV, as in HSE06. The band gap in HSE06 is 3.18 eV, and without phonons nothing is absorbed between the two.", "The transition across r²SCAN+rVV10's least direct gap, at Γ, is weak: its Kane energy 2|p|²/m is 0.02 eV, as a mean over polarisations (0.03 across c and 0.00 along c). That is summed over the 2 transitions within about 0.03 eV of the lowest. The first transition at that point whose mean Kane energy is 1 eV or more lies 3.01 eV higher.", "The polarisations' onsets lie close together: their spread, from where one reaches 1 per μm to where all do, is 0.05 eV.", "Up to 10 eV, the mean ε₂, smoothed by 0.1 eV, has peaks of 2.1 at 3.5 eV, 1.5 at 7.6 eV and 4.6 at 8.9 eV.", "Sunlight (AM1.5G) offers 1.1 mA/cm² above the band gap of 3.18 eV, of which a film 500 nm thick on a mirror, with no reflection at its front, absorbs 0.8 by direct transitions. With only the radiative loss of a perfect absorber with that gap, a film's efficiency would be 2.2%.", "The remaining notes are on the crystal's structure and ground state.", "The crystal's relaxation began in space group C2/m with 6 atoms in the primitive cell, and ended within 0.03 Å of the higher symmetry of space group P-3m1.", "The magnetic order is undecided, since the lowest states are too close to rank with confidence."]}, "run_times": {"this_property": ["HSE06 single point with band energies (6 atoms, 36 k-points, bands at 5 k-points, spin-polarised): 22 s on 16 vCPUs (Intel Xeon).", "r²SCAN+rVV10 single point with independent-particle optics (6 atoms, 252 k-points, 59 bands, k·p interpolation between the k-points, spin-polarised): 40 s on 16 vCPUs (Intel Xeon).", "r²SCAN+rVV10 single point with independent-particle optics (6 atoms, 252 k-points, 1 k-point for the optics, 13 empty bands, spin-polarised): 27 s on 16 vCPUs (Intel Xeon).", "Together these used 24 vCPU-minutes."]}}